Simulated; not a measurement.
{"step": "SiCl2OC(CH3)(CHC(CH3)(O))* → SiClOC(CH3)(CHC(CH3)(O))* + Cl*", "face": "ScSi(010)", "about": "Part of a network of reactions for the thermal atomic layer deposition of ScSi on itself. The slab was cut from the crystal at rev-vdW-DF2's lattice (a = 3.975, b = 9.870, c = 3.658 Å), and is 7.6 Å thick, with its lowest 50% of atoms held and Sc and Si outermost. In rev-vdW-DF2 it had the lowest surface energy of 26 endings of 9 low-index faces that aren't polar, each in its smallest cell, at chemical potentials midway between those of the film's equilibria with its two neighbouring solids. In rev-vdW-DF2's tests of this slab with Cl, CO and an adatom, a finer k-mesh than the energies' moved an energy of adsorption by up to 0.01 eV (0.6%), a wider cell (where the site was the same) by 0.007 eV (0.3%), and more held layers by 0.02 eV (1.1%), where the percentages are of those energies' mean size. Its low work function can bring the program's warning of density in the vacuum, but 7.5 Å more vacuum moved the energies of HN(CH₃)₂, CH₃ and Br by at most 0.001 eV (0.1% of their binding).", "method": "Plane-wave PAW DFT in our DFT code. rev-vdW-DF2 made the structures and vibrations, from starts that learned potentials proposed, and r²SCAN+rVV10, optB88-vdW and RPBE are single points on those structures. optB88-vdW is close kin to rev-vdW-DF2, so their agreement shows little, and RPBE has no dispersion, so it binds large fragments too weakly. A star marks what is adsorbed. Each fragment is alone in its cell on a clean face, where a film that grows is crowded and rough. Energies are electronic, with no zero-point energy unless they say so. The slab is Sc44Si44, with its lowest 44 atoms held, in a cell of 1.60 nm² by 25 Å, with a dipole correction. Its k-mesh is 2×2 shifted for structures and 2×2 shifted for energies, which are extrapolated from a Gaussian smearing of 0.2 eV. Each energy had a search for lower electronic states. rev-vdW-DF2's also tested for a magnet, and the other methods have spin only where it found one. Wavenumbers are with the slab held still, so by the reduced mass the stretch of a bond to one of its atoms is too low, by up to about half where that atom is much the lighter. Reactants and products are each at their lowest found, and apart, from runs that aren't among those timed here. Atoms count as bonded within 1.22 times the sum of their covalent radii plus 0.1 Å, and hollows of different stacking aren't told apart.", "search": "The learned potential PET-MAD began 18 scans and 40 guesses with the bonds half made, and refined the lowest, which it also tried at 24 other places. Another learned potential climbed from 32 copies of the lowest tops. DFT tried 4 of the lowest paths, and a lower one may exist. Moves between sites and conformers are taken to be faster than the step. One calculator jumped between all these structures, which is the likely cause of any warning on its trajectory's energy.", "known_errors": ["Against 15 barriers of small molecules on Ru, Rh, Ir and NiAl, derived from measurements (three are those of functionals that match molecular beams, one of them RPBE), the mean absolute error was 0.41 eV (46% of the mean size) in rev-vdW-DF2, 0.50 (55%) in r²SCAN+rVV10, 0.35 (39%) in optB88-vdW and 0.16 (18%) in RPBE. On average rev-vdW-DF2 put the 7 from the gas 0.56 eV (77%) too low, the 5 splittings on the surface 0.29 eV (31%) too low and the 3 recombinations 0.28 eV (22%) too high. In rev-vdW-DF2, 29 differences between them of over 0.2 eV (0.87 on average) were 58% off, and 86% had the right sign. So rev-vdW-DF2 missed our pass mark (0.2 eV and 25%, with differences under 50% off and 85% right in sign). RPBE met it. Trends between faces are barely tested. No measured case had a halogen, a precursor or a large ligand, or was on Mo or a silicide.", "A random 162 steps were searched again on PET-MAD alone, about three times as hard and from another seed. In rev-vdW-DF2 its top was over 0.1 eV lower (about 14% of a typical barrier) in 24, and that much higher in 11. Only 10 of the lower ones were converged saddles that lead to the products, and those were at most 0.5 eV lower.", "As a test of the program alone, VASP made r²SCAN+rVV10 single points on the same structures for 1099 steps of smaller fragments without spin. Its barriers differed from our DFT code's by a mean 0.004 eV (0.6% of their mean size), and by at most 0.03."], "outcome": "The top is a saddle that was converged on DFT's forces, with a negative curvature along its mode. DFT relaxations from its two sides gave the structures before and after it. Those could stop at 0.05 eV/Å, so either may be a shelf and no true minimum.", "top_above_the_reactants_eV": {"rev-vdW-DF2": 0.1, "r²SCAN+rVV10": 0.16, "optB88-vdW": 0.08, "RPBE": 0.07, "range": "0.09 eV, 88% of their mean size (0.08 eV without RPBE)"}, "reaction_energy_eV": {"rev-vdW-DF2": -1.19, "r²SCAN+rVV10": -1.25, "optB88-vdW": -1.2, "RPBE": -1.14, "range": "0.11 eV, 9% of their mean size (0.06 eV without RPBE)", "signs": "agree"}, "rates": {"about": "By transition-state theory, at kT/h over the highest in free energy of the top and the two sides, with no tunnelling, diffusion or count of equivalent paths. Where two fragments meet, a constant is per site, and is to be multiplied by both coverages. The adsorbate's atoms vibrate harmonically on a rigid slab, with imaginary modes and those under 50 cm⁻¹ raised to that, which understates the entropy of what is loosely bound.", "°C": [200, 300, 400], "forward": {"rev-vdW-DF2_zero_point_change_to_the_top_eV": 0.0, "rev-vdW-DF2_prefactor_over_the_top_at_300_°C_per_s": "8.8e+12", "log10_rate_constant_per_s": {"rev-vdW-DF2": [11.8, 12.0, 12.2], "r²SCAN+rVV10": [11.3, 11.6, 11.8], "optB88-vdW": [12.0, 12.2, 12.3], "RPBE": [12.2, 12.3, 12.4], "range": [0.9, 0.7, 0.6], "range_without_RPBE": [0.7, 0.6, 0.5]}}, "backward": {"rev-vdW-DF2_zero_point_change_to_the_top_eV": -0.01, "rev-vdW-DF2_prefactor_over_the_top_at_300_°C_per_s": "1.4e+13", "log10_rate_constant_per_s": {"rev-vdW-DF2": [-0.5, 1.9, 3.6], "r²SCAN+rVV10": [-1.7, 0.9, 2.8], "optB88-vdW": [-0.3, 2.0, 3.7], "RPBE": [0.4, 2.7, 4.3], "range": [2.1, 1.8, 1.5], "range_without_RPBE": [1.4, 1.1, 0.9]}}}, "in_rev-vdW-DF2": {"apart": {"SiCl2OC(CH3)(CHC(CH3)(O))*": "C to 1 Sc (×3); O to 1 Sc (×2); C to 2 Sc; H to 1 Sc; Si to 2 Sc; Cl to 1 Sc", "SiClOC(CH3)(CHC(CH3)(O))*": "C to 1 Sc (×3); O to 1 Sc (×2); C to 2 Sc; Si to 3 Sc and 1 Si; Cl to 1 Sc", "Cl*": "Cl to 2 Sc"}, "along_the_path": {"before": {"eV_against_the_top_on_the_structures_mesh": -0.11, "parting_Si15–Cl16_Å": 2.37, "bonded": "C to 1 Sc (×2); O to 1 Sc (×2); C to 2 Sc; Si to 1 Sc; Cl to 1 Sc"}, "top": {"eV_against_the_top_on_the_structures_mesh": 0.0, "parting_Si15–Cl16_Å": 3.03, "bonded": "C to 1 Sc (×3); O to 1 Sc (×2); Si to 2 Sc; Cl to 1 Sc"}, "after": {"eV_against_the_top_on_the_structures_mesh": -1.24, "parting_Si15–Cl16_Å": 6.86, "bonded": "C to 1 Sc (×3); O to 1 Sc (×2); C to 2 Sc; Si to 3 Sc and 1 Si; Cl to 2 Sc; Cl to 1 Sc"}}, "at_the_top": {"bonds_to_the_slab_Å": {"C5–Sc(s)": [2.71], "O6–Sc(s)": [2.02], "C7–Sc(s)": [2.48], "C9–Sc(s)": [2.42], "O14–Sc(s)": [2.23], "Si15–Sc(s)": [2.71, 3.27], "Cl16–Sc(s)": [2.4]}, "own_bonds_Å": {"C1–C5": 1.5, "C5–O6": 1.33, "C5–C7": 1.4, "C7–C9": 1.46, "C9–C10": 1.52, "C9–O14": 1.45, "O14–Si15": 1.71, "Si15–Cl17": 2.12}, "bader_charge_e": -2.17, "bader_charges_e": {"C1": 0.02, "C5": 0.56, "O6": -1.22, "C7": -0.19, "C9": 0.14, "C10": -0.01, "O14": -1.36, "Si15": 1.25, "Cl16": -0.71, "Cl17": -0.74}, "work_function_eV": {"clean": 2.94, "with_it": 3.82}, "d_band_centre_of_the_bonded_atoms_when_clean_eV": 1.38, "largest_move_of_a_slab_atom_Å": 0.27, "wavenumbers_cm-1": "64i 55 57 62 87 87 112 119 133 170 178 191 212 242 253 271 287 327 343 384 403 455 464 527 572 646 754 808 899 954 986 997 1005 1056 1174 1207 1311 1333 1343 1404 1411 1423 1440 1496 2764 2916 2919 2965 2990 3023 3050", "structure_Å": "C1 0.00 0.00 3.35; H2 -0.54 -0.32 4.25; H3 0.94 0.48 3.66; H4 0.22 -0.90 2.75; C5 -0.87 0.94 2.56; O6 -1.94 0.39 1.99; C7 -0.60 2.31 2.53; H8 0.32 2.63 3.03; C9 -1.50 3.34 2.03; C10 -2.93 3.28 2.52; H11 -3.34 2.27 2.35; H12 -2.99 3.51 3.60; H13 -3.59 4.03 2.02; O14 -1.07 4.72 2.21; Si15 0.37 5.64 2.26; Cl16 2.73 3.76 2.55; Cl17 0.62 5.75 4.36; Sc(s) 0.04 1.84 0.18; Sc(s) -2.70 -0.27 0.24; Sc(s) -2.05 4.84 0.21; Sc(s) 0.84 7.13 0.04; Sc(s) 3.11 3.92 0.18"}}, "notes": ["Whatever has over nine atoms other than H is in a wider cell than the rest. Each energy is taken against its own cell's clean slab."], "run_times": ["a search for a fragment's poses with the learned potential PET-MAD (105 atoms): 1,129 s on 16 vCPUs (AMD EPYC).", "a search for a step's saddles with the learned potential PET-MAD (105 atoms): 1,270 s on 16 vCPUs (AMD EPYC).", "rev-vdW-DF2 search for a saddle and its ends in our DFT code, with the learned potential PET-MAD choosing the steps, 2 runs (105 atoms): 1,118 to 1,895 s each on 16 vCPUs (AMD EPYC, Intel Xeon).", "rev-vdW-DF2 relaxation of a slab in our DFT code (88 atoms): 95 s on 16 vCPUs (Intel Xeon).", "rev-vdW-DF2 single point on a slab in our DFT code, with a search for lower electronic states, 3 runs (88 to 105 atoms): 84 to 670 s each on 16 vCPUs (AMD EPYC, Intel Xeon).", "r²SCAN+rVV10 single point on a slab in our DFT code, with a search for lower electronic states, 2 runs (88 to 105 atoms): 126 to 301 s each on 16 vCPUs (AMD EPYC, Intel Xeon).", "optB88-vdW single point on a slab in our DFT code, with a search for lower electronic states, 2 runs (88 to 105 atoms): 44 to 48 s each on 16 vCPUs (AMD EPYC, Intel Xeon).", "RPBE single point on a slab in our DFT code, with a search for lower electronic states, 2 runs (88 to 105 atoms): 42 to 48 s each on 16 vCPUs (AMD EPYC, Intel Xeon).", "searches for saddles and their ends with a learned potential, and not DFT (105 atoms): 23 s on one shared H100.", "rev-vdW-DF2 force constants of an adsorbate by finite differences in our DFT code, 3 runs (105 atoms): 560 to 1,419 s each on 16 vCPUs (AMD EPYC, Intel Xeon)."]}